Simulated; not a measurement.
{"what": "Modifying a surface, as before an etch: added HCl, on 4H-SiC(000-1), with one H on each top C atom", "coverage": "4 HCl molecules in the cell, which is 4.1 per nm², or 1/3 for each (1×1) cell of the unreconstructed face", "series": "The coverage changes, through 1, 2, 3, 4 and 6 in the cell.", "method": "Plane-wave PAW DFT in our DFT code, with a smooth cutoff centred on 570 eV, a Γ-centred 3×3 mesh, a dipole correction, and Gaussian smearing of 0.02 eV, extrapolated to zero. Slabs and gases were relaxed in r²SCAN+rVV10. RPBE, rev-vdW-DF2 and HSE06 are single points on the r²SCAN+rVV10 structures and lattice, and of those only rev-vdW-DF2 has dispersion. The cell keeps the untreated lattice, so a modified layer can be strained. Energies have no zero-point, thermal or spin–orbit terms, and none is a barrier. Each slab's energy had a search for lower electronic states, spin-polarised ones included (a lighter one in HSE06). Each gas is the lowest of a few shapes, in each functional's own lowest spin, which needn't be the measured ground state.", "starting_surface": "C₄₈H₂₄Si₄₈, over 98.3 Å². The slab was cut from the bulk crystal, with 4 bilayers and an H-capped back. The lowest bilayer and its H are held. It ends on a hexagonally stacked bilayer, which is one of this polytype's two sorts of terrace.", "search": "Basin hopping with short anneals, on the learned potentials PET-MAD-XS and PET-MAD-S (1.6), which have no spin, tried 10,806 structures, with the added atoms on the surface, in its bonds and beneath it. From the lowest, 400 more were tried on another learned potential. The lowest structures at a neighbouring coverage (after a further search) and with other added elements were also tried here, first on a learned potential. The structure shown was missed by this coverage's own search, and made from the lowest with another element in the added one's place. The surface's own atoms could move, but none was added or lost. A structure didn't count if a molecule had come off (but for a hydride that hydrogen bonds hold), if two like added atoms had bonded, if one lay among the held atoms, or if it stood over 6 Å above the starting top. DFT calculated 23 of them and relaxed 17, with PET-MAD-S choosing the optimiser's steps. The lowest in this cell needn't be the real surface's form, nor one that it can reach.", "known_errors": "This kind's check against measurements passed for structures, and missed for energies and levels. In r²SCAN+rVV10, 25 bond lengths of adatoms on metals, Si and Ge were off by a mean 1.3% (0.03 Å), and the commonest site was right in all 30 layers, though for I on Ni(100) the lowest structure was a rebuilt one, and not the measured overlayer. It overbound H, O, Cl and I on metals by a mean 12% of the bond to the free atom (0.41 eV in 14 cases, against a mark of 8%), and by 28% in the four with a halogen. On those 14, rev-vdW-DF2 erred by 12% and RPBE by 5%. They take the lowest calculated coverage, which can be below the measured one. In r²SCAN+rVV10, eight changes of a work function, ionisation energy or electron affinity were off by a mean 38% (0.51 eV, against a mark of 25%), and 11 of 12 measured signs were right. The largest error was 87% (2.6 eV), for O on diamond, where the search found a rebuilt layer that the real surface needn't have. No binding energy was checked on a semiconductor. Against nine measured enthalpies of reactions among main-group gases, the bare electronic energies were off by a mean 2% (0.16 eV) in r²SCAN+rVV10, 8% in RPBE, 5% in rev-vdW-DF2 and 2% in HSE06. Against four of tungsten's fluorides, which also lack spin–orbit coupling, r²SCAN+rVV10 overbound by a mean 7% (0.9 eV). Removal energies haven't been checked against measurements, and aren't etch rates. They can jump by several eV between coverages, with how well the hole heals. Of about 1,600 whose remaining atoms another calculation also reached, a fifth were over 10% lower with the rest in its lowest known form. RPBE's removal energies can be far below the others'. In one test each on Si, TiN and HfO₂, relaxing the slabs in RPBE at its own volume raised them by 1, 5 and 19% (up to 0.65 eV), which closed under a fifth of that difference. A second search, twice as hard and from another seed, ended over 0.05 eV a cell above or below the first in 3 of 78 plain overlayers, and in 33 of 76 rebuilt layers. Those 33 differed by a median 3% of the mean reaction energy (0.04 eV), and four by over 10%. On the same structures and one k-point, VASP differed from our DFT code by a mean 0.7% in both 173 reaction energies (0.01 eV) and 100 removal energies (0.03 eV). Lower structures can still have been missed. A rebuilt layer's shift of levels depends on the structure that its search ended in, which all the methods share. In 76 such layers a second search moved it by a mean 22% (0.24 eV) in r²SCAN+rVV10, and by up to 2 eV, with a change of sign. It moved 78 plain overlayers' shifts by a mean 4%, and seven of those by 0.05 to 0.5 eV.", "lowest_structure_in_r²SCAN+rVV10": "Back bonds broken in the cell: 4. Added atoms that lie beneath a neighbour: 0. Atoms other than H, N, O, S and halogens that lie over 1.2 Å from the starting places that they best match: 2 Si (up to 3.5 Å; 1 lifted by over 1.5 Å, and at most 2.8). Still whole: 0 of the 4 HCl.", "reaction_energies_eV (negative is downhill)": [{"reaction": "HCl(g) → HCl(surface, split or whole)", "mean_from_the_starting_surface": {"r²SCAN+rVV10": -0.68, "RPBE": -0.21, "rev-vdW-DF2": -0.59, "HSE06": -0.41}, "methods_on_its_sign": "they agree", "mean_from_3_to_4_in_the_cell": {"r²SCAN+rVV10": -0.51, "RPBE": -0.07, "rev-vdW-DF2": -0.45, "HSE06": -0.2}}], "taking_off_an_atom": {"about": "The energy to take one atom of the surface into the gas, alone or with ligands from within 5 Å. PET-MAD-S ranked up to 12 unlike atoms that have enough within that reach, mostly with only their own and the nearest others, and DFT relaxed what the easiest of those left behind. That had no further search, so each value is an upper bound on its reaction's energy in this cell. A lone atom was taken from a modified site. Bonds and moves are net changes, since a like atom can drop into the hole. Only these products were tried.", "from_this_surface": [{"leaves_as": "SiCl₃(g)", "its_unpaired_electrons_in_r²SCAN+rVV10": 1, "energy_eV": {"r²SCAN+rVV10": 3.52, "RPBE": 2.29, "rev-vdW-DF2": 3.53, "HSE06": 3.04}, "methods_on_the_sign": "they agree", "bonds_cut": {"C–Si": 1}, "its_ligands": "It had 3 of its 3 ligands already.", "atoms_tried": 3, "largest_move_of_the_rest_Å": 1.09}], "from_the_starting_surface": [{"leaves_as": "Si(g)", "its_unpaired_electrons_in_r²SCAN+rVV10": 2, "energy_eV": {"r²SCAN+rVV10": 12.43, "RPBE": 11.65, "rev-vdW-DF2": 12.36, "HSE06": 12.65}, "methods_on_the_sign": "they agree", "bonds_cut": {"C–Si": 4}, "atoms_tried": 1, "largest_move_of_the_rest_Å": 0.59, "with_the_rest_in_its_lowest_known_form": {"about": "Another calculation reached a lower structure of the remaining atoms, by taking SiH₄ off the surface with added H (4 in the cell). Getting there from this one may take several hops, which weren't calculated.", "energy_eV": {"r²SCAN+rVV10": 11.87, "RPBE": 10.19, "rev-vdW-DF2": 10.94, "HSE06": 11.71}}}]}, "the_modified_layer": {"about": "All in r²SCAN+rVV10, as means over each group. For the surface's own atoms, two numbers are the values before and after the modification. Bonds are judged by distance. A back bond joins two of the starting surface's atoms, other than H and terminal groups, and counts as broken once it's 25% longer or another atom has gone into it. ICOHP (more negative for a stronger covalent bond, and not a bond energy) and the bond order ICOBI come from our DFT code's own, still provisional projection, and compare only between bonds of the same elements. Bader's charges are left out where their basins are in doubt. Löwdin's depend on the projection, and show only trends.", "added_atoms": [{"atoms": "4 Cl, bonded to 1 Si", "height_over_those_Å": 1.18, "Bader_charge_e": -0.78, "Löwdin_charge_e": -0.24, "Cl–Si": {"length_Å": 2.069, "range_Å": [2.05, 2.11], "ICOHP_eV": -7.25, "ICOBI": 0.86}}, {"atoms": "4 H, bonded to 1 C", "height_over_those_Å": 0.45, "Bader_charge_e": -0.02, "Löwdin_charge_e": 0.16, "H–C": {"length_Å": 1.085, "ICOHP_eV": -9.12, "ICOBI": 0.9}}], "lowest_and_highest_added_atom_over_the_starting_top_Å": [-2.62, 2.01], "mean_distance_to_the_nearest_like_added_atom_Å": {"Cl": 3.45, "H": 1.87}, "the_surface's_atoms": [{"atoms": "4 C, bonded to 1 H of the added atoms", "rise_Å": 0.07, "Bader_charge_e": [-2.54, -1.82], "change_of_Löwdin_charge_e": 0.1, "back_bonds_an_atom": {"before": 3.5, "kept": 2.5, "broken": 1.0}, "kept_back_bonds": {"to": "Si", "length_Å": [1.879, 1.867], "ICOHP_eV": [-7.23, -7.37], "ICOBI": [0.832, 0.842]}}, {"atoms": "1 Si, bonded to 1 Cl of the added atoms", "rise_Å": 1.27, "Bader_charge_e": [2.91, 2.91], "change_of_Löwdin_charge_e": 0.03, "back_bonds_an_atom": {"before": 4.0, "kept": 3.0, "broken": 1.0}, "kept_back_bonds": {"to": "C", "length_Å": [1.873, 1.876], "ICOHP_eV": [-7.27, -7.32], "ICOBI": [0.843, 0.855]}}, {"atoms": "1 lifted Si, bonded to 3 Cl of the added atoms", "rise_Å": 2.79, "Bader_charge_e": [2.91, 2.95], "change_of_Löwdin_charge_e": 0.01, "back_bonds_an_atom": {"before": 4.0, "kept": 1.0, "broken": 3.0}, "kept_back_bonds": {"to": "C", "length_Å": [1.873, 1.854], "ICOHP_eV": [-7.27, -7.29], "ICOBI": [0.843, 0.896]}}], "broken_back_bonds_in_the_cell": 4}, "levels_eV": {"about": "The edges are the highest filled and lowest empty levels on the mesh, from the vacuum over the top face. The whole slab's are often states of its untreated back, so the upper half's take only levels with a third or more of their weight above about the starting slab's middle, and can jump by 1 eV or more as a level crosses that share. They are a thin slab's, which may be surface states, and aren't the bulk's ionisation energy or electron affinity.", "edges": {"r²SCAN+rVV10": {"before": {"whole_slab": [-4.09, -1.16], "upper_half": [-4.09, -1.16]}, "after": {"whole_slab": [-5.46, -2.53], "upper_half": [-5.46, -2.53]}}, "HSE06": {"before": {"whole_slab": [-4.46, -0.96], "upper_half": [-4.46, -0.96]}, "after": {"whole_slab": [-5.87, -2.37], "upper_half": [-5.87, -2.37]}}}, "rise_of_the_vacuum_level_over_the_held_atoms'_potential": {"r²SCAN+rVV10": 1.36, "RPBE": 1.34, "rev-vdW-DF2": 1.3, "HSE06": 1.4}}, "other_structures": {"others_that_r²SCAN+rVV10_relaxed_to_within_0.01_to_0.2_eV_a_cell": 2, "some_with_other_sites_or_bonds (which needn't be the next lowest)": [{"r²SCAN+rVV10_energy_above_this_one_eV_a_cell": 1.07, "added_atoms": "3 Cl bonded to 1 Si; 3 H bonded to 1 C; 1 Cl bonded to 1 H; 1 H bonded to 1 Cl. Broken bonds of the surface's own: 15. New ones: 12."}, {"r²SCAN+rVV10_energy_above_this_one_eV_a_cell": 1.18, "added_atoms": "2 Cl bonded to 1 H; 2 Cl bonded to 1 Si; 2 H bonded to 1 C; 2 H bonded to 1 Cl. Broken bonds of the surface's own: 2."}]}, "structure": {"about": "Relaxed in r²SCAN+rVV10, in Cartesian Å, and without its 60 deepest atoms.", "cell": [[10.652, 0.0, 0.0], [-5.326, 9.225, 0.0], [0.0, 0.0, 30.0]], "added": ["Cl 0.41 4.47 14.75", "Cl 0.71 7.67 14.68", "Cl -2.24 6.29 14.68", "Cl 4.65 4.55 14.42", "H 2.25 6.98 12.04", "H 2.51 5.39 11.39", "H 1.75 6.19 10.14", "H 4.42 4.61 10.12"], "others": ["Si -0.37 6.14 13.84", "H 2.21 4.57 12.90", "H 3.01 8.28 12.88", "H 5.60 6.59 12.83", "H 5.67 2.54 12.80", "H 2.67 1.50 12.74", "H 5.33 0.04 12.74", "H 7.90 4.56 12.73", "H 0.01 3.01 12.73", "H 0.04 0.02 12.72", "H 8.01 1.57 12.72", "H -2.75 7.74 12.71", "Si 4.54 4.54 12.32", "C -0.24 6.13 11.99", "C 2.71 4.47 11.93", "H 0.84 6.11 11.88", "C 2.79 7.90 11.87", "C 5.36 6.18 11.83", "C 5.40 2.96 11.82", "C 0.00 9.22 11.64", "C 2.67 1.51 11.64", "C 7.95 4.59 11.63", "C 0.02 3.06 11.63", "C 0.02 0.00 11.62", "C 8.01 1.56 11.62", "C -2.70 7.70 11.62", "Si -0.92 4.59 11.11", "Si -0.92 7.69 11.10", "Si 4.46 7.67 11.08", "Si 1.81 3.06 11.07", "Si 7.11 0.02 11.07", "Si 7.08 6.13 11.06", "Si 4.44 1.54 11.06", "Si 7.09 3.07 11.03", "Si -0.88 1.53 11.03", "Si 1.77 0.00 11.02", "C -0.89 4.62 9.20", "C -0.88 7.67 9.20", "C 4.44 7.68 9.18", "C 1.79 3.09 9.18", "C 1.78 9.22 9.17", "C 7.09 6.15 9.17", "C 4.44 1.54 9.16", "C 7.09 3.07 9.15", "C -0.88 1.54 9.14", "C 1.78 0.01 9.14", "C 1.77 6.16 9.05", "C 4.44 4.61 9.03", "Si 0.00 9.22 8.55", "Si 0.01 3.08 8.55", "Si 7.99 4.61 8.54", "Si -2.66 7.68 8.54", "Si 5.33 9.22 8.53", "Si 2.67 1.54 8.53", "Si 7.99 1.53 8.53", "Si -0.02 6.15 8.52", "Si 2.67 7.70 8.52", "Si 5.33 6.16 8.51", "Si 5.33 3.06 8.50", "Si 2.65 4.60 8.49"]}, "run_times": ["r²SCAN+rVV10 relaxation of the starting surface in our DFT code, with other functionals' single points (120 atoms): 1,054 s on 16 vCPUs (Intel Xeon).", "r²SCAN+rVV10 relaxations of a gas in our DFT code, with other functionals' single points, 3 runs (1 to 4 atoms): 291 to 470 s each on 8 vCPUs (AMD EPYC).", "relaxations with the treatment undone, on the learned potential PET-MAD-S (1.6): 37 s on 16 vCPUs (Intel Xeon 6975P-C).", "r²SCAN+rVV10 relaxations of the surfaces that products leave behind, in our DFT code, with other functionals' single points, 2 runs (119 to 124 atoms): 1,137 to 2,658 s each on 16 vCPUs (AMD EPYC 9755, Intel Xeon).", "HSE06 single points in our DFT code, from r²SCAN+rVV10's states, 2 runs (120 to 128 atoms): 54 to 65 s each on one H100.", "basin hopping on the learned potentials PET-MAD-XS and PET-MAD-S (1.6), 6 runs (128 atoms): 1,649 to 3,025 s each on 16 vCPUs (AMD EPYC, Intel Xeon).", "random changes to structures, with no calculation, 2 runs: 8 s each on 4 vCPUs (AMD EPYC).", "relaxations with a learned potential, and not DFT, 6 runs (128 atoms): 1 to 29 s each on one shared H100.", "r²SCAN+rVV10 relaxations of a coverage's candidates in our DFT code, with other functionals' single points, 4 runs (128 atoms): 381 to 2,117 s each on 16 vCPUs (AMD EPYC, Intel Xeon 6975P-C).", "a look for atoms to remove, on the learned potential PET-MAD-S (1.6): 66 s on 16 vCPUs (Intel Xeon)."]}